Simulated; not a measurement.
{"formula": "NiRhSi", "space_group": "P4/nmm", "property": "plasma frequency and Fermi velocity", "method": {"name": "r²SCAN", "program": "The DFT code and BoltzTraP2 26.3.1", "known_error": "In our tests on 28 metals, its plasma frequencies missed the measured ones by 13% in the median and were mostly too high, most of all in the magnets Fe and FeSn, at 1.7 and 2.6 times the measured."}, "notes": ["BoltzTraP2 interpolated the bands from 256 irreducible k-points. The sums over the Fermi surface are at 300 K, without spin–orbit coupling. The plasma frequency is Drude's, unscreened. All electrons are taken to have one mean free path λ, which isn't calculated. Correlations that make electrons heavier are left out."], "caution": "The crystal's structure or ground state is in some doubt; see the notes after the results.", "structure": {"origin_choice": 2, "cell": {"a": 3.46, "c": 6.046}, "sites": [["Ni", "2a", 0.75, 0.25, 0], ["Rh", "2c", 0.25, 0.25, 0.3571], ["Si", "2c", 0.25, 0.25, 0.7457]], "relaxed_in": "r²SCAN", "starting_structure": "a calculated one, made by putting other elements into a structure from the Materials Project or the Crystallography Open Database and relaxing it with the learned potential PET-OMat"}, "values": {"plasma_frequency_eV": 3.79, "rms_fermi_velocity_1e5_m_per_s": 3.19, "resistivity_times_mean_free_path_1e-16_ohm_m2": 11.5, "lowest_plasma_frequency_eV": 3.71, "highest_plasma_frequency_eV": 3.83, "resistivity_times_mean_free_path_along_best_axis_1e-16_ohm_m2": 11.5, "resistivity_times_mean_free_path_along_worst_axis_1e-16_ohm_m2": 11.5}, "ground_state": {"method": "r²SCAN", "program": "dft", "energy_above_hull_meV_per_atom": 37, "magnetic_order": "none"}, "notes_on_the_results": {"notes": ["The plasma frequency is 3.83 eV in the ab plane and 3.71 along c, with a root mean square of 3.79. On their own k-mesh, these sums have 0.65 states per eV and atom at the Fermi level.", "The remaining notes are on the crystal's structure and ground state.", "The crystal lies 37 meV per atom above another structure of this formula, one built by analogy with a form of ScNiSi, in space group Pnma."]}, "run_times": {"this_property": ["r²SCAN single point with band energies, 3 runs (6 atoms, 576 k-points): from 11 s (bands at 105 k-points) to 17 s (bands at 256 k-points) on 4 vCPUs (AMD EPYC), summing to 44 s.", "BoltzTraP2, band interpolation and Boltzmann transport, 2 runs (6 atoms, 5 bands): 4 s (105 irreducible k-points) and 5 s (256 irreducible k-points) on 4 vCPUs (AMD EPYC).", "Together these used 3.5 vCPU-minutes."]}}